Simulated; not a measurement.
{"formula": "Li6FeCl8", "space_group": "I4/mmm", "property": "altermagnetism and spin splitting", "method": {"name": "r²SCAN+U (U = 2.5 eV on Fe)", "program": "dft", "known_error": "Its classing of a given order agreed with a second analysis for all 137 antiferromagnets in our tests, so it is as sure as the calculated order and structure."}, "notes": ["These values belong to the calculated collinear order, which may well not be the real one, and another order would have others.", "The remaining notes are on the crystal's structure and ground state.", "In our tests on five chlorides and bromides, the gap in r²SCAN with a U was up to 1.5 eV too narrow.", "r²SCAN+U can choose the wrong magnetic order, or give one to a crystal that really has none.", "With a U, an order of the d orbitals can distort a crystal far more than it really does."], "values": {"is_altermagnet": false, "largest_spin_moment_within_a_sphere_μB": 3.61}, "structure": {"cell": {"a": 7.243, "c": 10.289}, "sites": [["Li", "4c", 0, 0.5, 0], ["Li", "8f", 0.25, 0.25, 0.25], ["Fe", "2a", 0, 0, 0], ["Cl", "4d", 0, 0.5, 0.25], ["Cl", "4e", 0, 0, 0.2433], ["Cl", "8h", 0.242, 0.242, 0]], "relaxed_in": "r²SCAN+U (U = 2.5 eV on Fe)", "starting_structure": "a calculated one from the Materials Project"}, "ground_state": {"method": "r²SCAN+U", "program": "dft", "energy_above_hull_meV_per_atom": 2, "magnetic_order": "antiferromagnetic"}, "notes_on_the_results": {"notes": ["In the calculated order, spins are opposed in all of the Fe–Fe pairs at 7.23 Å and in 3/5 at 7.26 Å. The real crystal's pattern can be another.", "It isn't an altermagnet, since a translation takes one spin's atoms to the other's, which makes the two spins' bands the same at every k-point. None of the orders that were searched is one.", "The remaining notes are on the crystal's structure and ground state.", "The crystal's structure is within 0.1 Å of space group Fm-3m.", "The crystal's relaxation began in space group Fm-3m with 15 atoms in the primitive cell, and didn't keep that symmetry.", "The spins lie 7.2 Å or more apart and hardly couple, so they would be paramagnetic at all but the lowest temperatures."]}}